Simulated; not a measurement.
{"formula": "HfVInC", "space_group": "P6_3mc", "property": "orbital make-up of the electronic states", "method": {"name": "r²SCAN, with Löwdin's projections of the states", "program": "our DFT code", "known_error": "In our tests on 61 crystals, our DFT code and VASP agreed within 0.05 eV on a centre and 1 point on a share nine times in ten, but another choice of orbitals often changes a share by 10 to 60% of itself, and typically moves a centre by 0.1 eV, or by 0.3 for an early metal's d and 0.7 for a metal's p."}, "notes": ["Our DFT code projects the states on free atoms' orbitals, made orthogonal by Löwdin's method, and our own script averages over energy, so counts and shares are approximate.", "A shell's centre is the mean energy of the middle 80% of its filled states, over all its element's atoms, and its marks are the means around their 10% and 90% points. Its count includes its share of the bonds, so a formally empty shell has one too.", "Energies are from the Fermi level, and states are counted down to −17 eV. A shell may have gaps between its marks, so its centre is a mean and needn't be a level. Weight in a distant band can pull a mark far out, and the centre too.", "Densities of states are of both spins, and are converged to about 5%, except beside narrow peaks and in dips. Those at the Fermi level are averaged over about 0.1 eV, so beside a steep edge they take in its tail.", "The rest of the states lies in shells that aren't named, such as most elements' outer s, or in no orbital, as between the atoms. Most metals' empty p shells aren't projected on, so their neighbours' counts and shares take in part of that weight.", "These states are calculated without spin–orbit coupling, which would split Hf 5d and In 5p.", "The remaining notes are on the crystal's structure and ground state.", "r²SCAN can give a metal moments that are too large, or that the real one lacks, and can choose the wrong order."], "caution": "The crystal's structure or ground state is in some doubt; see the notes after the results.", "values": {"filled_shells": {"Hf 5d": {"electrons_per_atom": 3.0, "centre_eV": null, "lower_mark_eV": null, "upper_mark_eV": -0.8}, "V 3d": {"electrons_per_atom": 3.8, "centre_eV": -2.22, "lower_mark_eV": -5.6, "upper_mark_eV": -0.4}, "In 5s": {"electrons_per_atom": 1.1, "centre_eV": -5.73, "lower_mark_eV": -8.7, "upper_mark_eV": -2.4}, "In 5p": {"electrons_per_atom": 2.3, "centre_eV": -3.1, "lower_mark_eV": null, "upper_mark_eV": -1.1}, "C 2p": {"electrons_per_atom": 3.3, "centre_eV": -4.08, "lower_mark_eV": -5.6, "upper_mark_eV": -2.9}}, "states_at_the_fermi_level_per_eV_per_atom": 0.42, "mean_states_per_eV_per_atom_in_ranges_from_the_fermi_level": {"−1.5 to 0 eV": 0.51, "−0.3 to 0 eV": 0.38, "0 to 0.3 eV": 0.46, "0 to 1.5 eV": 0.66}, "shares_at_the_fermi_level_percent": {"V 3d": 62, "Hf 5d": 22, "In 5p": 9, "C 2p": 3, "In 5s": 1, "the rest": 3}, "states_at_the_fermi_level_per_eV_per_atom_of_its_element": {"Hf 5d": 0.36, "V 3d": 1.05, "In 5s": 0.019, "In 5p": 0.15, "C 2p": 0.055}}, "structure": {"cell": {"a": 3.184, "c": 14.132}, "sites": [["Hf", "2b", "1/3", "2/3", 0], ["V", "2b", "1/3", "2/3", 0.3406], ["In", "2b", "1/3", "2/3", 0.6791], ["C", "2a", 0, 0, 0.4099]], "relaxed_in": "r²SCAN", "starting_structure": "a calculated one from the Open Quantum Materials Database"}, "ground_state": {"method": "r²SCAN", "program": "our DFT code", "energy_above_hull_meV_per_atom": 68, "magnetic_order": "antiferromagnetic", "kind_of_order_is_decided_in_this_method": false}, "notes_on_the_results": {"notes": ["Part of Hf 5d lies far down, among the s bands, which pull its lower mark down to −8.6 eV, and can pull its centre too, which comes out at −3.10 eV, so neither is given as a value.", "Part of In 5p lies far down, among the s bands, which pull its lower mark down to −7.4 eV, so that isn't given as a value.", "Within 1.5 eV of the Fermi level the density of states, per eV and atom and averaged over about 0.1 eV, is highest (0.93) at +1.25 eV. Within 1.5 eV of the Fermi level it is lowest (0.31) at −0.35 eV.", "The remaining notes are on the crystal's structure and ground state.", "The magnetic order is undecided, since the lowest states are too close to rank with confidence."]}, "run_times": {"this_property": ["Our DFT code, r²SCAN single point with density of states (8 atoms, 507 k-points, 2,880-point k-mesh for the density of states, spin-polarised): 84 s on 16 vCPUs (Intel Xeon)."]}}